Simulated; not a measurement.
{"formula": "SrNiF6", "space_group": "R-3", "property": "Bader charges", "method": {"name": "r²SCAN+U (U = 2.4 eV on Ni), with Bader's analysis of the density", "program": "our DFT code", "known_error": "In our tests on over 100 crystals, our DFT code's and VASP's mean charges of an element differed by 0.01 e in the median, and by about 0.3 e at most, in perchlorates, where our DFT code's match a calculation with all the electrons."}, "notes": ["A Bader charge is not an oxidation state: in a salt it's usually smaller, and in an alloy it also counts how the atoms share the space.", "Our own script averages the atoms' charges, and gives any maximum of the density on a bond between two like atoms of a non-metal or metalloid to those atoms.", "The remaining notes are on the crystal's structure and ground state.", "In a compound of low-spin Fe, Co or Ni without moments, the gap in r²SCAN+U can be too wide as well as too narrow."], "caution": "The crystal's structure or ground state is in some doubt; see the notes after the results.", "values": {"mean_charges_e": {"Sr": 1.78, "Ni": 1.89, "F": -0.61}, "mean_basin_volumes_Å3": {"Sr": 17.7, "Ni": 6.0, "F": 13.9}}, "structure": {"cell": {"a": 5.109, "c": 14.239}, "sites": [["Sr", "3a", 0, 0, 0], ["Ni", "3b", 0, 0, 0.5], ["F", "18f", -0.0615, 0.2464, 0.5724]], "relaxed_in": "r²SCAN+U (U = 2.4 eV on Ni)", "starting_structure": "a guess, made by putting other elements into a structure that a learned potential had relaxed, and scaling its cell"}, "ground_state": {"method": "r²SCAN+U", "program": "our DFT code", "energy_above_hull_meV_per_atom": 35, "magnetic_order": "none"}, "notes_on_the_results": {"notes": ["The remaining notes are on the crystal's structure and ground state.", "The crystal's relaxation moved far from the starting structure.", "The crystal lies 35 meV per atom above another structure of this formula, a measured one (COD 1541846) in space group R-3m."]}, "run_times": {"this_property": ["Our DFT code, r²SCAN+U single point with Bader charges (8 atoms, 432 k-points): 31 s on 4 vCPUs (Intel Xeon)."]}}